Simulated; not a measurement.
{"series": "Ions by the loss of F from MO2F, in the gas", "what_changes": "the central atom, M", "about": "These values are gathered from the members' own records, and the series may have further members that aren't given here. A pair of members is compared in the methods that have both. The methods disagree on it if two put it in opposite orders, each by more than any stated margin, and it's otherwise too close to tell if one is within that margin. Signs are counted likewise. A percentage is null where the mean size is within the margin. Agreement between methods doesn't show that they're right.", "quantities": [{"quantity": "the threshold at 0 K of dissociative attachment, with the electron on what is lost, in eV", "methods_and_checks": ["A threshold is the least energy that an electron has to bring for the parts at rest, with no barrier or resonance calculated, and a negative one means that the step gives out energy. Single points in PySCF, in a triple-zeta basis with diffuse functions (quadruple zeta for CCSD(T)), on ωB97X-D3(BJ) structures, with a shared spin–orbit shift and, unless the value is vertical, zero-point energy. A member may never have been made. Each ion has the lowest form that any start reached. Other isomers weren't searched for, and may lie lower. Thresholds of attachment aren't checked against measurements."], "members": [{"member": "e⁻ + VO2F → VO2 + F⁻", "note": "ωB97M-V is 0.41 eV from CCSD(T) for this value, so the main value is unsure.", "ωB97M-V": 2.19, "PBE0-D3(BJ)": 2.27, "r²SCAN-D4": 2.58, "B2GP-PLYP-D3(BJ)": 2.75, "CCSD(T)": 2.6}, {"member": "e⁻ + NbO2F → NbO2 + F⁻", "ωB97M-V": 2.83, "PBE0-D3(BJ)": 2.72, "r²SCAN-D4": 2.79, "B2GP-PLYP-D3(BJ)": 2.65, "CCSD(T)": 2.7}, {"member": "e⁻ + TaO2F → TaO2 + F⁻", "ωB97M-V": 2.72, "PBE0-D3(BJ)": 2.6, "r²SCAN-D4": 2.69, "B2GP-PLYP-D3(BJ)": 2.56, "CCSD(T)": 2.61}, {"member": "e⁻ + CrO2F → CrO2 + F⁻", "note": "The double hybrid lies 1.47 eV outside the other functionals' range for this value. Either side may be wrong, as where one determinant describes a species badly. In the reference determinant of CCSD(T), CrO2F is a mixture of spins (⟨S²⟩ is 1.22, against 0.75 for a pure doublet), which makes CCSD(T) and B2GP-PLYP-D3(BJ) less sure. Its own record has more doubts.", "ωB97M-V": 1.45, "PBE0-D3(BJ)": 1.52, "r²SCAN-D4": 2.09, "B2GP-PLYP-D3(BJ)": -0.02, "CCSD(T)": 1.69}, {"member": "e⁻ + MoO2F → MoO2 + F⁻", "ωB97M-V": 2.52, "PBE0-D3(BJ)": 2.52, "r²SCAN-D4": 2.65, "B2GP-PLYP-D3(BJ)": 2.52, "CCSD(T)": 2.57}, {"member": "e⁻ + WO2F → WO2 + F⁻", "note": "In ωB97M-V, WO2 is a mixture of spins (⟨S²⟩ is 0.44, against 0.00 for a pure singlet), and no energy is corrected for that.", "ωB97M-V": 2.91, "PBE0-D3(BJ)": 2.97, "r²SCAN-D4": 3.07, "B2GP-PLYP-D3(BJ)": 2.88, "CCSD(T)": 2.81}, {"member": "e⁻ + MnO2F → MnO2 + F⁻", "note": "The methods disagree on the spin of MnO2F: the singlet is lower in B2GP-PLYP-D3(BJ), by up to 0.84 eV. The relaxed MnO2F is taken as the triplet in every method. CCSD(T) is unsure, since its triples move it by 0.64 eV for this value. Its own record has more doubts.", "ωB97M-V": 0.92, "PBE0-D3(BJ)": 0.98, "r²SCAN-D4": 1.39, "B2GP-PLYP-D3(BJ)": 1.39, "CCSD(T)": 1.26}, {"member": "e⁻ + ReO2F → ReO2 + F⁻", "ωB97M-V": 2.73, "PBE0-D3(BJ)": 2.62, "r²SCAN-D4": 2.78, "B2GP-PLYP-D3(BJ)": 2.79, "CCSD(T)": 2.69}, {"member": "e⁻ + RuO2F → RuO2 + F⁻", "ωB97M-V": 0.53, "PBE0-D3(BJ)": 0.84, "r²SCAN-D4": 1.41, "B2GP-PLYP-D3(BJ)": 0.81, "CCSD(T)": 0.79}, {"member": "e⁻ + OsO2F → OsO2 + F⁻", "ωB97M-V": 1.68, "PBE0-D3(BJ)": 1.73, "r²SCAN-D4": 1.88, "B2GP-PLYP-D3(BJ)": 1.69, "CCSD(T)": 1.63}, {"member": "e⁻ + IrO2F → IrO2 + F⁻", "ωB97M-V": 0.61, "PBE0-D3(BJ)": 0.79, "r²SCAN-D4": 1.14, "B2GP-PLYP-D3(BJ)": 0.78, "CCSD(T)": 0.73}, {"member": "e⁻ + PO2F → PO2 + F⁻", "ωB97M-V": 1.82, "PBE0-D3(BJ)": 1.78, "r²SCAN-D4": 1.74, "B2GP-PLYP-D3(BJ)": 1.69, "CCSD(T)": 1.8}, {"member": "e⁻ + AsO2F → AsO2 + F⁻", "ωB97M-V": 0.48, "PBE0-D3(BJ)": 0.49, "r²SCAN-D4": 0.45, "B2GP-PLYP-D3(BJ)": 0.44, "CCSD(T)": 0.61}, {"member": "e⁻ + SbO2F → SbO2 + F⁻", "ωB97M-V": 0.22, "PBE0-D3(BJ)": 0.29, "r²SCAN-D4": 0.38, "B2GP-PLYP-D3(BJ)": 0.4, "CCSD(T)": 0.57}, {"member": "e⁻ + SO2F → SO2 + F⁻", "ωB97M-V": -1.56, "PBE0-D3(BJ)": -1.23, "r²SCAN-D4": -1.12, "B2GP-PLYP-D3(BJ)": -1.63, "CCSD(T)": -1.64}, {"member": "e⁻ + SeO2F → SeO2 + F⁻", "ωB97M-V": -1.53, "PBE0-D3(BJ)": -1.29, "r²SCAN-D4": -1.22, "B2GP-PLYP-D3(BJ)": -1.76, "CCSD(T)": -1.66}, {"member": "e⁻ + TeO2F → TeO2 + F⁻", "ωB97M-V": -0.75, "PBE0-D3(BJ)": -0.66, "r²SCAN-D4": -0.67, "B2GP-PLYP-D3(BJ)": -1.17, "CCSD(T)": -1.01}, {"member": "e⁻ + ClO2F → ClO2 + F⁻", "ωB97M-V": -1.21, "PBE0-D3(BJ)": -1.16, "r²SCAN-D4": -1.06, "B2GP-PLYP-D3(BJ)": -1.36, "CCSD(T)": -1.24}], "agreement": {"margin": 0.05, "all methods": {"on_each_member's_sign": {"agree": 17, "disagree": 0, "too_close_to_tell": 1}, "on_each_pair's_order": {"agree": 133, "disagree": 13, "too_close_to_tell": 7}}, "PBE0-D3(BJ) against ωB97M-V": {"on_each_member's_sign": {"agree": 18, "disagree": 0}, "on_each_pair's_order": {"agree": 148, "disagree": 0, "too_close_to_tell": 5}, "mean_difference": 0.0678, "mean_absolute_difference_as_percent_of_the_mean_size": 6.9, "mean_absolute_difference_in_changes_between_members_as_percent_of_their_mean_size": 8.2}, "r²SCAN-D4 against ωB97M-V": {"on_each_member's_sign": {"agree": 18, "disagree": 0}, "on_each_pair's_order": {"agree": 143, "disagree": 4, "too_close_to_tell": 6}, "mean_difference": 0.245, "mean_absolute_difference_as_percent_of_the_mean_size": 16.6, "mean_absolute_difference_in_changes_between_members_as_percent_of_their_mean_size": 16.8}, "B2GP-PLYP-D3(BJ) against ωB97M-V": {"on_each_member's_sign": {"agree": 17, "disagree": 0, "too_close_to_tell": 1}, "on_each_pair's_order": {"agree": 136, "disagree": 9, "too_close_to_tell": 8}, "mean_difference": -0.0639, "mean_absolute_difference_as_percent_of_the_mean_size": 16.1, "mean_absolute_difference_in_changes_between_members_as_percent_of_their_mean_size": 23.3}, "CCSD(T) against ωB97M-V": {"on_each_member's_sign": {"agree": 18, "disagree": 0}, "on_each_pair's_order": {"agree": 143, "disagree": 2, "too_close_to_tell": 8}, "mean_difference": 0.0528, "mean_absolute_difference_as_percent_of_the_mean_size": 9.9, "mean_absolute_difference_in_changes_between_members_as_percent_of_their_mean_size": 12.6}}}, {"quantity": "the threshold at 0 K of dissociative ionisation, in eV", "methods_and_checks": ["A threshold is the least energy that an electron has to bring for the parts at rest, with no barrier or resonance calculated, and a negative one means that the step gives out energy. Single points in PySCF, in a triple-zeta basis with diffuse functions (quadruple zeta for CCSD(T)), on ωB97X-D3(BJ) structures, with a shared spin–orbit shift and, unless the value is vertical, zero-point energy. A member may never have been made. Each ion has the lowest form that any start reached. Other isomers weren't searched for, and may lie lower. The check that follows covers only the members that are marked as within it. On 16 measured thresholds of dissociative ionisation (of halomethanes, three hydrides and three carbonyls), ωB97M-V is off by a mean of 0.25 eV (2.1%), which passes the limit of 3% that was set beforehand, as do its trends."], "members": [{"member": "e⁻ + VO2F → VO2⁺ + F + 2 e⁻", "ωB97M-V": 14.29, "PBE0-D3(BJ)": 14.26, "r²SCAN-D4": 14.42, "B2GP-PLYP-D3(BJ)": 13.89, "CCSD(T)": 14.22}, {"member": "e⁻ + NbO2F → NbO2⁺ + F + 2 e⁻", "ωB97M-V": 13.91, "PBE0-D3(BJ)": 13.84, "r²SCAN-D4": 13.97, "B2GP-PLYP-D3(BJ)": 13.74, "CCSD(T)": 13.83}, {"member": "e⁻ + TaO2F → TaO2⁺ + F + 2 e⁻", "ωB97M-V": 14.65, "PBE0-D3(BJ)": 14.54, "r²SCAN-D4": 14.71, "B2GP-PLYP-D3(BJ)": 14.48, "CCSD(T)": 14.5}, {"member": "e⁻ + CrO2F → CrO2⁺ + F + 2 e⁻", "note": "The double hybrid lies 2.61 eV outside the other functionals' range for this value. Either side may be wrong, as where one determinant describes a species badly. In the reference determinant of CCSD(T), CrO2F is a mixture of spins (⟨S²⟩ is 1.22, against 0.75 for a pure doublet), which makes CCSD(T) and B2GP-PLYP-D3(BJ) less sure.", "ωB97M-V": 14.65, "PBE0-D3(BJ)": 14.63, "r²SCAN-D4": 14.88, "B2GP-PLYP-D3(BJ)": 12.02, "CCSD(T)": 14.41}, {"member": "e⁻ + MoO2F → MoO2⁺ + F + 2 e⁻", "note": "In the reference determinant of B2GP-PLYP-D3(BJ), MoO2⁺ is a mixture of spins (⟨S²⟩ is 0.91, against 0.75 for a pure doublet), which makes B2GP-PLYP-D3(BJ) less sure.", "ωB97M-V": 14.49, "PBE0-D3(BJ)": 14.43, "r²SCAN-D4": 14.59, "B2GP-PLYP-D3(BJ)": 14.48, "CCSD(T)": 14.37}, {"member": "e⁻ + WO2F → WO2⁺ + F + 2 e⁻", "ωB97M-V": 15.07, "PBE0-D3(BJ)": 14.91, "r²SCAN-D4": 15.06, "B2GP-PLYP-D3(BJ)": 14.82, "CCSD(T)": 14.83}, {"member": "e⁻ + MnO2F → MnO2⁺ + F + 2 e⁻", "note": "The methods disagree on the spin of MnO2F: the singlet is lower in B2GP-PLYP-D3(BJ), by up to 0.84 eV. The relaxed MnO2F is taken as the triplet in every method. The methods disagree on the spin of MnO2⁺: the singlet is lower in B2GP-PLYP-D3(BJ), by up to 2.97 eV. The relaxed MnO2⁺ is taken as the triplet in every method. Its own record has more doubts.", "ωB97M-V": 14.55, "PBE0-D3(BJ)": 14.51, "r²SCAN-D4": 14.77, "CCSD(T)": 14.62}, {"member": "e⁻ + ReO2F → ReO2⁺ + F + 2 e⁻", "note": "The singlet of ReO2⁺ lies too close to its triplet to be sure of its spin.", "ωB97M-V": 15.4, "PBE0-D3(BJ)": 15.14, "r²SCAN-D4": 15.24, "B2GP-PLYP-D3(BJ)": 15.1, "CCSD(T)": 15.22}, {"member": "e⁻ + RuO2F → RuO2⁺ + F + 2 e⁻", "ωB97M-V": 13.93, "PBE0-D3(BJ)": 13.95, "r²SCAN-D4": 14.25, "B2GP-PLYP-D3(BJ)": 14.25, "CCSD(T)": 13.97}, {"member": "e⁻ + OsO2F → OsO2⁺ + F + 2 e⁻", "note": "In ωB97M-V, OsO2⁺ is a mixture of spins (⟨S²⟩ is 0.90, against 0.75 for a pure doublet), and no energy is corrected for that.", "ωB97M-V": 15.01, "PBE0-D3(BJ)": 14.9, "r²SCAN-D4": 15.01, "B2GP-PLYP-D3(BJ)": 14.82, "CCSD(T)": 14.82}, {"member": "e⁻ + IrO2F → IrO2⁺ + F + 2 e⁻", "ωB97M-V": 14.58, "PBE0-D3(BJ)": 14.57, "r²SCAN-D4": 14.82, "B2GP-PLYP-D3(BJ)": 14.34, "CCSD(T)": 14.41}, {"member": "e⁻ + PO2F → PO2⁺ + F + 2 e⁻", "ωB97M-V": 15.95, "PBE0-D3(BJ)": 15.93, "r²SCAN-D4": 15.91, "B2GP-PLYP-D3(BJ)": 15.77, "CCSD(T)": 15.84}, {"member": "e⁻ + AsO2F → AsO2⁺ + F + 2 e⁻", "ωB97M-V": 14.29, "PBE0-D3(BJ)": 14.42, "r²SCAN-D4": 14.6, "B2GP-PLYP-D3(BJ)": 14.53, "CCSD(T)": 14.62}, {"member": "e⁻ + SbO2F → SbO2⁺ + F + 2 e⁻", "note": "ωB97M-V is 0.54 eV from CCSD(T) for this value, so the main value is unsure. The singlet of SbO2⁺ lies too close to its triplet to be sure of its spin.", "ωB97M-V": 13.6, "PBE0-D3(BJ)": 13.49, "r²SCAN-D4": 13.69, "B2GP-PLYP-D3(BJ)": 14.0, "CCSD(T)": 14.14}, {"member": "e⁻ + SO2F → SO2⁺ + F + 2 e⁻", "ωB97M-V": 14.15, "PBE0-D3(BJ)": 14.2, "r²SCAN-D4": 14.18, "B2GP-PLYP-D3(BJ)": 13.95, "CCSD(T)": 14.01}, {"member": "e⁻ + SeO2F → SeO2⁺ + F + 2 e⁻", "ωB97M-V": 13.38, "PBE0-D3(BJ)": 13.44, "r²SCAN-D4": 13.54, "B2GP-PLYP-D3(BJ)": 13.42, "CCSD(T)": 13.42}, {"member": "e⁻ + TeO2F → TeO2⁺ + F + 2 e⁻", "note": "In the reference determinant of CCSD(T), TeO2⁺ is a mixture of spins (⟨S²⟩ is 0.92, against 0.75 for a pure doublet), which makes CCSD(T) less sure.", "ωB97M-V": 13.29, "PBE0-D3(BJ)": 13.21, "r²SCAN-D4": 13.27, "B2GP-PLYP-D3(BJ)": 13.08, "CCSD(T)": 13.25}, {"member": "e⁻ + ClO2F → ClO2⁺ + F + 2 e⁻", "ωB97M-V": 12.67, "PBE0-D3(BJ)": 12.74, "r²SCAN-D4": 12.82, "B2GP-PLYP-D3(BJ)": 12.42, "CCSD(T)": 12.45}]}, {"quantity": "the threshold at 0 K of dissociative attachment, with the electron on what remains, in eV", "methods_and_checks": ["A threshold is the least energy that an electron has to bring for the parts at rest, with no barrier or resonance calculated, and a negative one means that the step gives out energy. Single points in PySCF, in a triple-zeta basis with diffuse functions (quadruple zeta for CCSD(T)), on ωB97X-D3(BJ) structures, with a shared spin–orbit shift and, unless the value is vertical, zero-point energy. A member may never have been made. Each ion has the lowest form that any start reached. Other isomers weren't searched for, and may lie lower. Thresholds of attachment aren't checked against measurements."], "members": [{"member": "e⁻ + VO2F → VO2⁻ + F", "note": "ωB97M-V is 0.43 eV from CCSD(T) for this value, so the main value is unsure. CCSD(T) is unsure, since its triples move it by 0.78 eV for this value.", "ωB97M-V": 3.59, "PBE0-D3(BJ)": 3.5, "r²SCAN-D4": 3.88, "B2GP-PLYP-D3(BJ)": 4.35, "CCSD(T)": 4.02}, {"member": "e⁻ + NbO2F → NbO2⁻ + F", "note": "In ωB97M-V, NbO2⁻ is a mixture of spins (⟨S²⟩ is 0.41, against 0.00 for a pure singlet), and no energy is corrected for that.", "ωB97M-V": 4.4, "PBE0-D3(BJ)": 4.28, "r²SCAN-D4": 4.42, "B2GP-PLYP-D3(BJ)": 4.43, "CCSD(T)": 4.2}, {"member": "e⁻ + TaO2F → TaO2⁻ + F", "ωB97M-V": 3.75, "PBE0-D3(BJ)": 3.76, "r²SCAN-D4": 4.06, "B2GP-PLYP-D3(BJ)": 3.77, "CCSD(T)": 3.54}, {"member": "e⁻ + CrO2F → CrO2⁻ + F", "note": "CCSD(T) is unsure, since its triples move it by 0.72 eV for this value. The double hybrid lies 1.08 eV outside the other functionals' range for this value. Either side may be wrong, as where one determinant describes a species badly. Its own record has more doubts.", "ωB97M-V": 2.29, "PBE0-D3(BJ)": 2.23, "r²SCAN-D4": 2.86, "B2GP-PLYP-D3(BJ)": 1.15, "CCSD(T)": 2.6}, {"member": "e⁻ + MoO2F → MoO2⁻ + F", "ωB97M-V": 3.77, "PBE0-D3(BJ)": 3.69, "r²SCAN-D4": 3.97, "B2GP-PLYP-D3(BJ)": 4.0, "CCSD(T)": 3.84}, {"member": "e⁻ + WO2F → WO2⁻ + F", "note": "In the reference determinant of CCSD(T), WO2⁻ is a mixture of spins (⟨S²⟩ is 1.09, against 0.75 for a pure doublet), which makes CCSD(T) and B2GP-PLYP-D3(BJ) less sure.", "ωB97M-V": 4.07, "PBE0-D3(BJ)": 4.1, "r²SCAN-D4": 4.26, "B2GP-PLYP-D3(BJ)": 4.27, "CCSD(T)": 4.08}, {"member": "e⁻ + MnO2F → MnO2⁻ + F", "note": "The methods disagree on the spin of MnO2F: the singlet is lower in B2GP-PLYP-D3(BJ), by up to 0.84 eV. The relaxed MnO2F is taken as the triplet in every method. ωB97M-V is 0.63 eV from CCSD(T) for this value, so the main value is unsure. Its own record has more doubts.", "ωB97M-V": 1.72, "PBE0-D3(BJ)": 1.77, "r²SCAN-D4": 2.53, "B2GP-PLYP-D3(BJ)": 2.32, "CCSD(T)": 2.35}, {"member": "e⁻ + ReO2F → ReO2⁻ + F", "ωB97M-V": 3.45, "PBE0-D3(BJ)": 3.48, "r²SCAN-D4": 3.79, "B2GP-PLYP-D3(BJ)": 3.7, "CCSD(T)": 3.57}, {"member": "e⁻ + RuO2F → RuO2⁻ + F", "ωB97M-V": 1.6, "PBE0-D3(BJ)": 1.78, "r²SCAN-D4": 2.32, "B2GP-PLYP-D3(BJ)": 2.04, "CCSD(T)": 1.86}, {"member": "e⁻ + OsO2F → OsO2⁻ + F", "ωB97M-V": 2.04, "PBE0-D3(BJ)": 2.15, "r²SCAN-D4": 2.48, "B2GP-PLYP-D3(BJ)": 2.22, "CCSD(T)": 2.06}, {"member": "e⁻ + IrO2F → IrO2⁻ + F", "ωB97M-V": 0.44, "PBE0-D3(BJ)": 0.55, "r²SCAN-D4": 0.92, "B2GP-PLYP-D3(BJ)": 0.69, "CCSD(T)": 0.48}, {"member": "e⁻ + PO2F → PO2⁻ + F", "ωB97M-V": 1.72, "PBE0-D3(BJ)": 1.77, "r²SCAN-D4": 1.92, "B2GP-PLYP-D3(BJ)": 1.74, "CCSD(T)": 1.75}, {"member": "e⁻ + AsO2F → AsO2⁻ + F", "ωB97M-V": 0.25, "PBE0-D3(BJ)": 0.33, "r²SCAN-D4": 0.46, "B2GP-PLYP-D3(BJ)": 0.28, "CCSD(T)": 0.4}, {"member": "e⁻ + SbO2F → SbO2⁻ + F", "ωB97M-V": 0.09, "PBE0-D3(BJ)": 0.14, "r²SCAN-D4": 0.28, "B2GP-PLYP-D3(BJ)": 0.12, "CCSD(T)": 0.27}, {"member": "e⁻ + SO2F → SO2⁻ + F", "ωB97M-V": 0.62, "PBE0-D3(BJ)": 0.69, "r²SCAN-D4": 0.87, "B2GP-PLYP-D3(BJ)": 0.55, "CCSD(T)": 0.6}, {"member": "e⁻ + SeO2F → SeO2⁻ + F", "ωB97M-V": -0.14, "PBE0-D3(BJ)": -0.07, "r²SCAN-D4": 0.13, "B2GP-PLYP-D3(BJ)": -0.22, "CCSD(T)": -0.11}, {"member": "e⁻ + TeO2F → TeO2⁻ + F", "ωB97M-V": 0.27, "PBE0-D3(BJ)": 0.24, "r²SCAN-D4": 0.36, "B2GP-PLYP-D3(BJ)": 0.07, "CCSD(T)": 0.21}, {"member": "e⁻ + ClO2F → ClO2⁻ + F", "ωB97M-V": 0.01, "PBE0-D3(BJ)": 0.12, "r²SCAN-D4": 0.39, "B2GP-PLYP-D3(BJ)": -0.03, "CCSD(T)": -0.03}], "agreement": {"margin": 0.05, "all methods": {"on_each_member's_sign": {"agree": 16, "disagree": 1, "too_close_to_tell": 1}, "on_each_pair's_order": {"agree": 134, "disagree": 13, "too_close_to_tell": 6}}, "PBE0-D3(BJ) against ωB97M-V": {"on_each_member's_sign": {"agree": 17, "disagree": 0, "too_close_to_tell": 1}, "on_each_pair's_order": {"agree": 146, "disagree": 0, "too_close_to_tell": 7}, "mean_difference": 0.0317, "mean_absolute_difference_as_percent_of_the_mean_size": 3.9, "mean_absolute_difference_in_changes_between_members_as_percent_of_their_mean_size": 5.0}, "r²SCAN-D4 against ωB97M-V": {"on_each_member's_sign": {"agree": 16, "disagree": 1, "too_close_to_tell": 1}, "on_each_pair's_order": {"agree": 145, "disagree": 2, "too_close_to_tell": 6}, "mean_difference": 0.331, "mean_absolute_difference_as_percent_of_the_mean_size": 17.4, "mean_absolute_difference_in_changes_between_members_as_percent_of_their_mean_size": 12.4}, "B2GP-PLYP-D3(BJ) against ωB97M-V": {"on_each_member's_sign": {"agree": 17, "disagree": 0, "too_close_to_tell": 1}, "on_each_pair's_order": {"agree": 139, "disagree": 10, "too_close_to_tell": 4}, "mean_difference": 0.0839, "mean_absolute_difference_as_percent_of_the_mean_size": 13.4, "mean_absolute_difference_in_changes_between_members_as_percent_of_their_mean_size": 21.1}, "CCSD(T) against ωB97M-V": {"on_each_member's_sign": {"agree": 17, "disagree": 0, "too_close_to_tell": 1}, "on_each_pair's_order": {"agree": 144, "disagree": 5, "too_close_to_tell": 4}, "mean_difference": 0.0972, "mean_absolute_difference_as_percent_of_the_mean_size": 8.2, "mean_absolute_difference_in_changes_between_members_as_percent_of_their_mean_size": 12.4}}}]}